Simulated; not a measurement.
{"formula": "Fe2V2O7", "space_group": "C2/m", "property": "magnetocrystalline anisotropy and orbital moments", "method": {"name": "r²SCAN with spin–orbit coupling, by second variation with a local stand-in for r²SCAN's exchange–correlation kernel in the spins' response", "program": "dft", "known_error": "On insulators with first-row d³ or high-spin d⁵ ions in our tests, it missed the measured anisotropy by up to 0.35 meV per magnetic atom."}, "notes": ["The finest k-mesh has 1,080 points, with 151 empty bands and a smearing of 0.1 eV.", "In the calculated order, spins are parallel out to 3.38 Å, and opposed in all of the Fe–Fe pairs at 4.92 Å and in 2/7 at 5.43 Å. The real crystal's pattern can be another.", "An element's sites are numbered as they come in the structure.", "The remaining notes are on the crystal's structure and ground state.", "In our tests on oxides, the gap in r²SCAN with a U missed measured ones by 0.5 eV on average, and was about as often too wide as too narrow.", "r²SCAN+U can choose the wrong magnetic order, or give one to a crystal that really has none."], "caution": "Some of these results are doubtful; see the notes after them.", "values": {"anisotropy_constant_MJ_per_m3": null}, "structure": {"cell": {"a": 6.408, "b": 8.749, "c": 4.922, "beta": 101.19}, "sites": [["Fe", "4g", 0, 0.3108, 0], ["V", "4i", 0.247, 0, 0.3979], ["O", "2c", 0, 0, 0.5], ["O", "4i", 0.4163, 0, 0.7199], ["O", "8j", 0.2367, 0.1638, 0.2062]], "relaxed_in": "r²SCAN+U (U = 2.5 eV on Fe and 1 eV on V)", "starting_structure": "a calculated one from the Open Quantum Materials Database"}, "ground_state": {"method": "r²SCAN+U", "program": "dft", "energy_above_hull_meV_per_atom": 33, "magnetic_order": "antiferromagnetic"}, "notes_on_the_results": {"notes": ["None of the figures below is given as a value, since r²SCAN loses the gap that the crystal has in its ground state.", "Spin–orbit coupling is added to the collinear state by second variation. In r²SCAN the spin moments within atomic spheres are Fe ±3.50, O2 ±0.06, O3 ±0.06 μB. This calculation leaves out the U, so its moments and gap differ from the ground state's.", "The easiest direction comes out as [1 0 −0.14]. Spins along b cost 0.83 meV per magnetic atom more, and along [0.23 0 1], the hardest, 1.11. The barrier between the first two is K = 1.96 MJ/m³, to within about 0.10 from the k-points and their smearing.", "Orbital moments within atomic spheres, in second variation, with the spins along [1 0 −0.14] and then along b, and positive where parallel to the atom's spin: Fe 0.063 and 0.037 μB."]}, "run_times": {"this_property": ["r²SCAN single point with force-theorem magnetic anisotropy, 3 runs (22 atoms, spin-polarised): from 43 s (75 k-points) to 4.7 min (135 k-points, 1,080-point k-mesh for the non-self-consistent bands) on 16 vCPUs (AMD EPYC), summing to 6.5 min.", "pymatgen, Ewald sums of magnetic dipoles: 1 s on 4 vCPUs (AMD EPYC).", "Together these used 1.7 vCPU-hours."]}}